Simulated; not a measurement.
{"material": "amorphous Ta₅₇La₄₃ oxide", "nominal_atomic_percent": {"La": 14.01, "O": 67.43, "Ta": 18.57}, "how_its_cells_were_made": "The learned potential PET-MAD-S 1.6 cooled 6 melts of about 98 atoms (starting temperature 4300 to 4500 K) at 95 to 99 K/ps, with its pressure corrected to DFT's, to 45% of their starting temperature, and then to 300 K in a few ps. VASP, in r²SCAN+rVV10 without spin, then relaxed each glass's atoms and volume at 0 K. Springs kept the hot anions from pairing. So fast a quench leaves more disorder than a real glass has, and the composition may really crystallise or unmix.", "cell": "Number 1 of 6. One cell's values scatter about the glass's.", "atoms_in_the_cell": {"La": 14, "O": 66, "Ta": 18}, "structure": {"method": "A learned potential's quench, last relaxed in r²SCAN+rVV10 by our DFT code.", "cubic_cell_side_angstrom": 11.288, "positions_angstrom": {"La": [[5.69, 6.38, 9.43], [8.29, 4.16, 4.21], [6.03, 10.01, 0.33], [4.62, 2.31, 4.92], [9.91, 9.46, 1.44], [8.59, 7.88, 6.11], [4.28, 6.06, 2.86], [2.49, 0.82, 0.97], [0.26, 5.99, 1.85], [3.19, 0.06, 7.77], [8.02, 0.04, 3.66], [9.38, 1.08, 10.22], [0.66, 1.51, 4.81], [2.35, 7.35, 7.42]], "O": [[1.23, 5.73, 6.37], [7.57, 5.94, 5.52], [1.58, 8.64, 11.01], [10.85, 8.52, 6.39], [4.95, 7.33, 4.92], [6.82, 6.12, 2.8], [9.23, 7.09, 1.54], [8.98, 4.07, 1.96], [9.36, 11.15, 6.39], [5.13, 2.32, 7.34], [4.69, 1.71, 0.09], [10.32, 5.09, 8.16], [8.07, 3.14, 6.74], [10.33, 10.31, 8.85], [9.51, 1.96, 3.9], [3.01, 0.51, 5.4], [6.53, 4.93, 7.66], [2.18, 10.71, 2.88], [7.3, 2.68, 0.46], [10.17, 2.83, 0.2], [1.02, 6.7, 9.27], [7.37, 1.17, 8.47], [2.16, 3.25, 5.08], [6.84, 1.0, 5.47], [5.51, 3.67, 9.71], [4.16, 1.66, 2.72], [4.83, 4.02, 1.48], [5.57, 10.6, 7.22], [7.92, 9.64, 7.95], [10.45, 2.0, 8.39], [4.24, 5.98, 7.38], [3.85, 5.58, 10.65], [6.63, 2.69, 3.34], [2.25, 11.19, 9.93], [2.38, 3.09, 11.27], [9.37, 0.69, 1.68], [6.22, 7.73, 7.05], [2.06, 5.56, 3.57], [10.78, 6.59, 4.38], [1.34, 9.57, 8.08], [8.39, 3.51, 9.41], [5.27, 7.5, 0.85], [6.48, 0.34, 1.88], [5.1, 4.63, 4.85], [3.97, 8.06, 9.57], [10.18, 5.4, 10.97], [8.35, 10.37, 10.79], [3.79, 9.72, 0.69], [7.34, 5.59, 0.01], [0.36, 8.28, 2.43], [3.54, 9.34, 6.5], [11.26, 11.0, 11.27], [10.76, 3.54, 5.9], [11.13, 4.04, 3.31], [0.9, 0.64, 7.09], [0.67, 1.7, 2.35], [7.44, 9.0, 1.87], [7.15, 9.69, 5.38], [9.08, 7.32, 8.45], [10.33, 8.3, 10.44], [4.67, 9.83, 4.19], [2.02, 8.31, 4.62], [9.72, 9.37, 3.91], [0.67, 10.36, 5.1], [2.59, 6.8, 1.36], [7.26, 8.09, 10.43]], "Ta": [[5.75, 2.08, 1.74], [10.54, 6.44, 9.48], [7.38, 0.02, 6.96], [4.06, 3.76, 11.07], [8.5, 4.07, 0.06], [8.68, 8.96, 9.51], [7.37, 7.11, 1.38], [9.78, 3.43, 7.52], [5.65, 5.91, 6.11], [10.23, 2.35, 2.12], [0.83, 9.95, 9.97], [2.79, 10.1, 4.46], [1.0, 4.73, 4.85], [5.36, 9.07, 5.88], [3.4, 7.97, 0.1], [0.07, 8.39, 4.3], [6.56, 3.1, 8.22], [11.09, 10.41, 6.96]]}}, "density": {"method": "The volume that VASP's r²SCAN+rVV10 gave after the learned potential's quench.", "known_error": "It was 4% from the measured density (root mean square) in 45 oxide glasses and dense films.", "g_per_cm3": 7.22}, "thermal_conductivity": {"method": "Calculated by the harmonic theory of Allen and Feldman, in r²SCAN+rVV10 without spin, by our plane-wave PAW DFT code. That relaxed the cell's atoms again at its volume, to 0.003 eV/Å, and found its force constants by perturbation theory, at 500 eV and Γ. They were interpolated to 4×4×4 wavevectors, with the long-ranged forces of the Born charges. A mode's diffusivity sums its couplings to the others by the heat flux, and we gave that sum's delta function a Gaussian's standard deviation of 1 meV, which is four spacings of the lower half of the modes. The modes have Bose–Einstein statistics, and the structure is frozen at every temperature. Anharmonicity, the long free paths of sound waves, any electrons' heat and a film's interfaces are left out.", "known_error": "It usually reads low, and it failed its check on films. For about 55 bulk oxide glasses at room temperature, it gave a median 0.8 of the measured value, and 0.65 to 1.1 for eight in ten. About a quarter of those were measured as diffusivities, which we multiplied by our own heat capacities. For 19 oxide and nitride films the median was 0.8 too, but that range was 0.5 to 1.6, and it predicted the changes between one laboratory's films no better than assuming none. In–Zn and In–Ga–Zn oxides read 0.45 to 0.75, and no oxide of Hf or Zr could be checked. Other temperatures are nearly unchecked, and the cold values can be much lower still, as Si₃N₄'s was at 100 K.", "at_300_k_w_per_m_k": 0.638, "along_x_y_and_z_at_300_k_w_per_m_k": [0.626, 0.631, 0.657], "by_temperature_w_per_m_k": {"100 K": 0.344, "150 K": 0.453, "200 K": 0.535, "250 K": 0.595, "300 K": 0.638, "400 K": 0.692, "500 K": 0.723, "600 K": 0.741}}, "dielectric_response": {"method": "Perturbation theory in r²SCAN+rVV10 by our DFT code, on a shifted 2×2×2 mesh, with the ions' part from the harmonic modes at Γ. One soft mode can dominate that part in a cell.", "known_error": "These weren't themselves checked against measurements. In 356 oxide cells both constants were a median 2% above those of a method in VASP, whose static constant erred by about 25% against measured oxides. That one was 1.6 to 1.8 times too high for five of nine films with much La or Zr, and only 0.4 to 0.6 of the four highest measured constants, those of Nb₂O₅, SrTa₂O₆, LaLuO₃ and a bismuth borate.", "electronic_dielectric_constant": 4.14, "static_dielectric_constant": 24.5, "mean_born_charges_e": {"La": 4.34, "O": -2.45, "Ta": 5.61}}, "run_times": ["r²SCAN+rVV10 relaxation, perturbation theory with a field and Allen–Feldman sums in our DFT code (98 atoms): 636 s on 16 vCPUs (AMD EPYC)."]}